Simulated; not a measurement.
{"material": "amorphous Si₀.₆Al₀.₄O₁.₈ on monolayer WSe₂", "family": "amorphous insulators on monolayer channels", "design": {"channel": "WSe2", "host": "Si", "guest": "Al", "share": 0.4, "nitrogen": 0}, "what": "one periodic stack of amorphous Si₀.₆Al₀.₄O₁.₈ and monolayer WSe₂, with two interfaces", "formula": "Al20W12H8O94Se24Si30", "method": "A stack is periodic, with one perfect trigonal prismatic sheet of 12 formula units between the two faces of a film of the insulator. The film was melted and quenched alone by the learned potential PET-MAD, with every mass set to 25 u, and four hydrogens on each face, which extra anions balance (two H₂O in an oxide). Restraints kept it within 21 Å, the anions apart, and each hydrogen on an anion near its face. That potential, with D3's dispersion, laid the sheet on the film and set the stack's height. Then r²SCAN+rVV10 relaxed its atoms for up to about eight steps at Γ, and r²SCAN at one other k-point lined up the sheet and the film's middle by the potentials at their atoms. The insulator's edges are medians over 6 cells of the glass alone, which PET-MAD quenched and r²SCAN relaxed. They are from PBE0 with 1/ε∞ of exact exchange, in one snapshot of PET-MAD's zero-point and 300 K vibrations. The sheet is cut from the 2H crystal, as r²SCAN+rVV10 relaxes that. Its edges are the free sheet's in HSE06, each moved as spin–orbit coupling moves r²SCAN's. The code is our DFT code, but for the crystal, the spin–orbit shifts and the glass's ε∞, which are VASP's.", "check_against_measurements": {"summary": "This method failed its check, against 20 barriers for holes by photoemission on MoS₂ and WS₂ of one or more layers. A change of insulator was 1.31 eV off (root mean square), where 0.5 was allowed and predicting no change gives 1.28. The values were 1.0 eV off, and the worst, one each of TiO₂ and ZnO, 2.5 eV. Three changes of channel on silica were 0.95 eV off, against 0.57. Six conduction edges by internal photoemission were from 0.4 eV too low to 1.4 eV too high. These figures are from before hydrogen was tethered to the anions in the melt. The channel's gap, which the barrier for electrons subtracts, is unchecked, as are the density, the permittivity and the bonds.", "properties": {}}, "caveats": ["The barriers rest on the dipoles of the film's faces, which the potential and the assumed amount of hydrogen set, and the standard errors leave that out. The potential feels no long-range field, and nothing keeps a film unpolarised. So a stack's barriers are for the film's middle, between faces whose own can differ by 2 eV. An insulator that is grown on a sheet may meet it quite differently, and its screening of the sheet's gap isn't included.", "A stack has a gap if r²SCAN gives it over 0.3 eV at its one k-point. The others are averaged in, and the mean is unsound if they are the majority.", "By our own rule, a cell is partly crystallised if its cations' strongest Bragg peak is over half a perfect crystal's. Glassy ones have 0.15 to 0.4 of it, and some lie between.", "The hybrid's gaps of these glasses can miss those of real films by about 2 eV either way. Silica's is 9.9 eV against a measured 8.9 (Afanas'ev and Stesmans, 2000).", "The quick quench leaves defects in some films, such as molecules of water, or silicon with under four anions."], "against_photoemission": "This very pair wasn't compared. In the check's SiO₂ on multilayer WSe₂, the insulator's conduction edge over the channel's valence edge is 0.41 eV below one group's measured value. This design may miss by another amount.", "this_stack": {"electron_barrier_ev": 1.362, "hole_barrier_ev": 5.586, "r2scan_gap_at_one_k_point_ev": 2.266}, "mean_of_all_stacks": {"electron_barrier_ev": 1.745, "hole_barrier_ev": 5.201, "percent_with_a_gap": 100.0}, "partly_crystallised": false, "strongest_bragg_peak_of_the_cations": 0.194, "closest_pair_across_without_hydrogen": {"atoms": "Se–Al", "angstrom": 2.49}, "hydrogens_on_no_anion": 0, "oxygens_with_two_or_more_hydrogens": 0, "silicons_with_under_four_anions": 0, "quench_ps": 13.8, "structure_from_learned_potential": {"lattice_angstrom": [[11.424, 0.0, 0.0], [-5.712, 9.894, 0.0], [0.0, 0.0, 28.22]], "sites_fractional": [["W", 0.1807, 0.6413, 0.0646], ["Se", 0.8493, 0.3066, 0.0071], ["Se", 0.8478, 0.3069, 0.123], ["W", 0.3474, 0.9734, 0.0643], ["Se", 0.0138, 0.6409, 0.0061], ["Se", 0.0138, 0.6402, 0.1238], ["W", 0.1813, 0.14, 0.0639], ["Se", 0.8474, 0.8069, 0.0055], ["Se", 0.8462, 0.8063, 0.1234], ["W", 0.3483, 0.4742, 0.0639], ["Se", 0.0136, 0.1393, 0.0056], ["Se", 0.0142, 0.1395, 0.1228], ["W", 0.5135, 0.8068, 0.0647], ["Se", 0.1812, 0.4748, 0.0055], ["Se", 0.1824, 0.4752, 0.1227], ["W", 0.5152, 0.3068, 0.0633], ["Se", 0.1801, 0.9724, 0.0053], ["Se", 0.1809, 0.9742, 0.1232], ["W", 0.6802, 0.6402, 0.0643], ["Se", 0.3475, 0.3068, 0.0046], ["Se", 0.3495, 0.3073, 0.1217], ["W", 0.8459, 0.9726, 0.0645], ["Se", 0.5145, 0.6413, 0.0051], ["Se", 0.5132, 0.6398, 0.1233], ["W", 0.679, 0.1378, 0.0644], ["Se", 0.3471, 0.8067, 0.0054], ["Se", 0.3472, 0.8075, 0.1237], ["W", 0.8476, 0.4754, 0.0645], ["Se", 0.5141, 0.1389, 0.0048], ["Se", 0.5139, 0.1405, 0.1231], ["W", 0.0136, 0.8066, 0.0647], ["Se", 0.6821, 0.4749, 0.0048], ["Se", 0.6797, 0.4732, 0.123], ["W", 0.0168, 0.3073, 0.0648], ["Se", 0.6793, 0.9721, 0.0057], ["Se", 0.6799, 0.9732, 0.1238], ["Si", 0.7803, 0.0336, 0.8732], ["O", 0.4492, 0.0232, 0.6217], ["Si", 0.1842, 0.3876, 0.2519], ["Al", 0.2114, 0.8418, 0.3715], ["O", 0.9923, 0.5165, 0.4729], ["Si", 0.5172, 0.7618, 0.6675], ["O", 0.9006, 0.3029, 0.5171], ["O", 0.7371, 0.0434, 0.8186], ["Si", 0.0358, 0.6719, 0.4588], ["Al", 0.2078, 0.7607, 0.6998], ["O", 0.3156, 0.5728, 0.4105], ["O", 0.1276, 0.0743, 0.7669], ["O", 0.5694, 0.2905, 0.6237], ["O", 0.8911, 0.4499, 0.9098], ["O", 0.7122, 0.3498, 0.4512], ["O", 0.6569, 0.8153, 0.6934], ["Al", 0.612, 0.981, 0.4449], ["O", 0.1268, 0.2048, 0.694], ["O", 0.3287, 0.3691, 0.6312], ["Al", 0.2085, 0.192, 0.6443], ["O", 0.7518, 0.412, 0.7064], ["O", 0.7721, 0.2259, 0.7548], ["O", 0.9985, 0.7506, 0.2575], ["Al", 0.9047, 0.3095, 0.917], ["O", 0.2047, 0.3181, 0.2038], ["O", 0.1269, 0.6429, 0.7444], ["O", 0.5965, 0.3054, 0.7797], ["O", 0.2495, 0.9172, 0.7201], ["O", 0.5012, 0.616, 0.345], ["Al", 0.5884, 0.1941, 0.4665], ["O", 0.3312, 0.2195, 0.567], ["O", 0.3882, 0.8005, 0.6704], ["O", 0.888, 0.477, 0.6261], ["O", 0.7363, 0.1969, 0.5872], ["O", 0.3202, 0.7903, 0.5746], ["Si", 0.0316, 0.6608, 0.7825], ["Si", 0.3862, 0.2958, 0.3612], ["Al", 0.9401, 0.669, 0.6268], ["O", 0.2794, 0.1994, 0.4744], ["O", 0.5612, 0.0915, 0.4167], ["O", 0.8966, 0.8797, 0.4047], ["Al", 0.3917, 0.8793, 0.3066], ["O", 0.6851, 0.882, 0.8939], ["Si", 0.0487, 0.228, 0.8573], ["O", 0.9826, 0.554, 0.826], ["O", 0.0478, 0.7388, 0.5104], ["Si", 0.7696, 0.5577, 0.7208], ["Si", 0.0841, 0.8677, 0.2964], ["O", 0.4776, 0.1718, 0.5098], ["Si", 0.7158, 0.5509, 0.5501], ["Si", 0.78, 0.1549, 0.5381], ["O", 0.5583, 0.8495, 0.614], ["O", 0.561, 0.4786, 0.8346], ["O", 0.9566, 0.1075, 0.3614], ["O", 0.3753, 0.3272, 0.7735], ["O", 0.9163, 0.6674, 0.4281], ["O", 0.778, 0.6626, 0.3488], ["O", 0.4285, 0.4902, 0.4972], ["O", 0.0579, 0.3227, 0.901], ["O", 0.498, 0.0434, 0.3259], ["O", 0.6238, 0.5261, 0.7419], ["Si", 0.8343, 0.9719, 0.3816], ["Al", 0.681, 0.7225, 0.3227], ["O", 0.0694, 0.7172, 0.901], ["Al", 0.0897, 0.1385, 0.3258], ["Si", 0.9414, 0.5825, 0.8783], ["O", 0.8443, 0.6588, 0.5782], ["O", 0.053, 0.858, 0.5997], ["Si", 0.8459, 0.1574, 0.7825], ["O", 0.4367, 0.8219, 0.2583], ["Al", 0.293, 0.355, 0.4674], ["O", 0.0679, 0.0992, 0.6086], ["O", 0.096, 0.4574, 0.2355], ["Si", 0.3098, 0.5005, 0.6346], ["O", 0.3346, 0.1544, 0.6607], ["O", 0.3264, 0.7815, 0.3605], ["Al", 0.8048, 0.8196, 0.6748], ["O", 0.6048, 0.7476, 0.5268], ["Si", 0.4697, 0.1497, 0.6548], ["Al", 0.6929, 0.8672, 0.5683], ["O", 0.5783, 0.6595, 0.4331], ["Si", 0.0256, 0.0784, 0.7245], ["O", 0.3468, 0.5798, 0.584], ["O", 0.7557, 0.9957, 0.4236], ["O", 0.3107, 0.0007, 0.3935], ["Si", 0.4485, 0.5685, 0.3998], ["O", 0.2477, 0.6179, 0.4974], ["O", 0.2311, 0.881, 0.3023], ["Si", 0.4648, 0.5261, 0.2929], ["O", 0.9741, 0.9285, 0.5331], ["O", 0.3117, 0.0905, 0.8126], ["Si", 0.9739, 0.9528, 0.59], ["O", 0.4352, 0.6015, 0.6691], ["O", 0.8993, 0.0888, 0.745], ["O", 0.5844, 0.5049, 0.5824], ["Si", 0.538, 0.4103, 0.7834], ["O", 0.8006, 0.0299, 0.5505], ["O", 0.8124, 0.6101, 0.8747], ["O", 0.2347, 0.183, 0.3579], ["Si", 0.4238, 0.8758, 0.6156], ["O", 0.6972, 0.5956, 0.4985], ["Al", 0.4565, 0.3496, 0.5979], ["O", 0.1201, 0.2768, 0.2913], ["O", 0.8914, 0.6358, 0.757], ["Al", 0.3265, 0.7267, 0.4228], ["Si", 0.4622, 0.0918, 0.3741], ["O", 0.6645, 0.1008, 0.4961], ["Al", 0.8288, 0.4007, 0.493], ["O", 0.8164, 0.8679, 0.6124], ["Si", 0.668, 0.2714, 0.7368], ["O", 0.1909, 0.241, 0.8414], ["O", 0.9776, 0.2645, 0.813], ["O", 0.7339, 0.8836, 0.3384], ["O", 0.9393, 0.0698, 0.8708], ["O", 0.608, 0.6303, 0.2699], ["Al", 0.7382, 0.3434, 0.6007], ["O", 0.5563, 0.1579, 0.7013], ["O", 0.0991, 0.6838, 0.6492], ["O", 0.4381, 0.3824, 0.3117], ["O", 0.3964, 0.4043, 0.4046], ["O", 0.3355, 0.5143, 0.266], ["Al", 0.0586, 0.5178, 0.6273], ["O", 0.0651, 0.9949, 0.2922], ["O", 0.166, 0.4718, 0.6537], ["Si", 0.8967, 0.7495, 0.385], ["Al", 0.2072, 0.958, 0.7737], ["O", 0.4926, 0.2474, 0.3738], ["Si", 0.2672, 0.6379, 0.5527], ["O", 0.8151, 0.6632, 0.6739], ["O", 0.7475, 0.4231, 0.5447], ["O", 0.1027, 0.8114, 0.8046], ["O", 0.1433, 0.346, 0.4799], ["O", 0.0407, 0.8006, 0.3534], ["Si", 0.259, 0.1937, 0.801], ["O", 0.171, 0.7385, 0.4271], ["Al", 0.0867, 0.4445, 0.5016], ["O", 0.1054, 0.5287, 0.5665], ["Si", 0.5713, 0.6248, 0.49], ["O", 0.2321, 0.9833, 0.5269], ["O", 0.9572, 0.9324, 0.6988], ["O", 0.7746, 0.1478, 0.9054], ["Si", 0.0812, 0.8732, 0.5382], ["Si", 0.3288, 0.146, 0.5174], ["O", 0.4653, 0.837, 0.4535], ["H", 0.1838, 0.2271, 0.2103], ["H", 0.3923, 0.7272, 0.2512], ["H", 0.9103, 0.7351, 0.2494], ["H", 0.055, 0.4823, 0.2602], ["H", 0.1184, 0.7842, 0.8767], ["H", 0.6267, 0.8143, 0.8716], ["H", 0.8375, 0.7037, 0.8776], ["H", 0.6509, 0.5199, 0.8491]]}, "structure_after_r2scan": {"lattice_angstrom": [[11.424, 0.0, 0.0], [-5.712, 9.894, 0.0], [0.0, 0.0, 28.22]], "sites_fractional": [["W", 0.2455, 0.6406, 0.0644], ["Se", 0.9133, 0.3087, 0.0078], ["Se", 0.9127, 0.3074, 0.1223], ["W", 0.4128, 0.9752, 0.0643], ["Se", 0.08, 0.6418, 0.0055], ["Se", 0.0801, 0.6419, 0.1243], ["W", 0.2458, 0.1408, 0.0641], ["Se", 0.9127, 0.8079, 0.0053], ["Se", 0.9127, 0.8083, 0.1235], ["W", 0.4135, 0.4754, 0.064], ["Se", 0.0798, 0.1408, 0.0047], ["Se", 0.0792, 0.1406, 0.1233], ["W", 0.5798, 0.8078, 0.0644], ["Se", 0.2477, 0.4757, 0.0046], ["Se", 0.2484, 0.4759, 0.1233], ["W", 0.5805, 0.3077, 0.0641], ["Se", 0.2457, 0.9739, 0.005], ["Se", 0.2463, 0.9749, 0.1235], ["W", 0.7453, 0.6412, 0.0646], ["Se", 0.4134, 0.3078, 0.0049], ["Se", 0.414, 0.3082, 0.1228], ["W", 0.9124, 0.9752, 0.0643], ["Se", 0.5802, 0.6421, 0.0049], ["Se", 0.5788, 0.641, 0.1238], ["W", 0.7425, 0.1378, 0.0643], ["Se", 0.4125, 0.8077, 0.0053], ["Se", 0.4126, 0.8079, 0.1236], ["W", 0.913, 0.4784, 0.0648], ["Se", 0.5785, 0.1406, 0.0047], ["Se", 0.5789, 0.1409, 0.1238], ["W", 0.0799, 0.8077, 0.0645], ["Se", 0.7459, 0.476, 0.0053], ["Se", 0.7455, 0.475, 0.124], ["W", 0.0838, 0.3087, 0.0644], ["Se", 0.7455, 0.9735, 0.0052], ["Se", 0.7455, 0.974, 0.1239], ["Si", 0.7741, 0.0422, 0.872], ["O", 0.4312, 0.0248, 0.6216], ["Si", 0.1812, 0.3673, 0.2465], ["Al", 0.1896, 0.8328, 0.3742], ["O", 0.9705, 0.517, 0.4745], ["Si", 0.5033, 0.7665, 0.6664], ["O", 0.8806, 0.3045, 0.5179], ["O", 0.7283, 0.0599, 0.8182], ["Si", 0.0149, 0.6726, 0.4614], ["Al", 0.1913, 0.762, 0.6987], ["O", 0.297, 0.5714, 0.414], ["O", 0.1182, 0.0773, 0.7638], ["O", 0.554, 0.2919, 0.6233], ["O", 0.8946, 0.4529, 0.9102], ["O", 0.6925, 0.3487, 0.4499], ["O", 0.6426, 0.8215, 0.6928], ["Al", 0.5903, 0.9794, 0.4464], ["O", 0.1115, 0.2074, 0.6918], ["O", 0.3129, 0.3729, 0.63], ["Al", 0.1938, 0.1952, 0.6421], ["O", 0.7382, 0.4155, 0.7034], ["O", 0.7688, 0.2351, 0.7511], ["O", 0.9724, 0.7379, 0.2609], ["Al", 0.9101, 0.3144, 0.9194], ["O", 0.2517, 0.3115, 0.2088], ["O", 0.1124, 0.6439, 0.7429], ["O", 0.5904, 0.3105, 0.7781], ["O", 0.2383, 0.9204, 0.7177], ["O", 0.479, 0.6143, 0.3458], ["Al", 0.5662, 0.1949, 0.4653], ["O", 0.3122, 0.2187, 0.5688], ["O", 0.3732, 0.802, 0.6694], ["O", 0.8743, 0.4806, 0.6241], ["O", 0.7175, 0.1965, 0.5877], ["O", 0.3043, 0.7936, 0.5738], ["Si", 0.0178, 0.6618, 0.7817], ["Si", 0.3657, 0.2958, 0.3628], ["Al", 0.9241, 0.6715, 0.6258], ["O", 0.2584, 0.2023, 0.4758], ["O", 0.5315, 0.083, 0.4181], ["O", 0.8777, 0.882, 0.4061], ["Al", 0.3713, 0.8679, 0.3113], ["O", 0.683, 0.8876, 0.8896], ["Si", 0.0429, 0.2324, 0.8545], ["O", 0.9703, 0.5555, 0.825], ["O", 0.0331, 0.7393, 0.5134], ["Si", 0.7565, 0.5605, 0.7195], ["Si", 0.0612, 0.8535, 0.2992], ["O", 0.4612, 0.1808, 0.5099], ["Si", 0.6978, 0.5518, 0.5502], ["Si", 0.7601, 0.1557, 0.5381], ["O", 0.5432, 0.8539, 0.6127], ["O", 0.5477, 0.4751, 0.8337], ["O", 0.9367, 0.1059, 0.3607], ["O", 0.3668, 0.3288, 0.7701], ["O", 0.8946, 0.6715, 0.4327], ["O", 0.7527, 0.6599, 0.353], ["O", 0.4104, 0.4917, 0.4981], ["O", 0.0589, 0.3263, 0.8988], ["O", 0.4693, 0.0377, 0.327], ["O", 0.6115, 0.5294, 0.7406], ["Si", 0.8144, 0.9724, 0.382], ["Al", 0.6598, 0.7205, 0.324], ["O", 0.0543, 0.7191, 0.9009], ["Al", 0.0686, 0.132, 0.3247], ["Si", 0.9313, 0.5811, 0.8784], ["O", 0.8271, 0.6612, 0.5776], ["O", 0.0364, 0.8627, 0.5999], ["Si", 0.8393, 0.1661, 0.7813], ["O", 0.4216, 0.8036, 0.2669], ["Al", 0.2745, 0.3589, 0.4675], ["O", 0.0505, 0.1042, 0.6071], ["O", 0.0934, 0.4237, 0.2191], ["Si", 0.2971, 0.5056, 0.633], ["O", 0.3218, 0.1611, 0.6609], ["O", 0.3153, 0.7839, 0.3678], ["Al", 0.7898, 0.8233, 0.6744], ["O", 0.5891, 0.7474, 0.5275], ["Si", 0.4548, 0.1523, 0.655], ["Al", 0.6772, 0.8695, 0.5677], ["O", 0.5604, 0.6613, 0.4335], ["Si", 0.0129, 0.081, 0.7229], ["O", 0.3332, 0.5846, 0.5823], ["O", 0.7342, 0.9975, 0.4236], ["O", 0.2806, 0.996, 0.3939], ["Si", 0.4295, 0.5693, 0.4006], ["O", 0.2283, 0.6226, 0.4962], ["O", 0.2049, 0.8582, 0.306], ["Si", 0.4459, 0.5238, 0.2937], ["O", 0.9583, 0.9308, 0.5326], ["O", 0.303, 0.0927, 0.809], ["Si", 0.9568, 0.9567, 0.5895], ["O", 0.4252, 0.6064, 0.6666], ["O", 0.8866, 0.0892, 0.7446], ["O", 0.5674, 0.5059, 0.5829], ["Si", 0.5281, 0.4124, 0.7819], ["O", 0.7832, 0.0317, 0.5494], ["O", 0.7977, 0.6013, 0.8733], ["O", 0.2127, 0.1885, 0.3589], ["Si", 0.4079, 0.8787, 0.6148], ["O", 0.6779, 0.5939, 0.4983], ["Al", 0.4405, 0.3505, 0.5986], ["O", 0.0942, 0.2565, 0.2843], ["O", 0.8783, 0.6368, 0.7554], ["Al", 0.3059, 0.7228, 0.4304], ["Si", 0.4331, 0.085, 0.3753], ["O", 0.6444, 0.104, 0.4964], ["Al", 0.8064, 0.399, 0.4925], ["O", 0.7998, 0.8713, 0.6117], ["Si", 0.66, 0.276, 0.7349], ["O", 0.1838, 0.2435, 0.8379], ["O", 0.9747, 0.2726, 0.81], ["O", 0.7125, 0.8817, 0.3397], ["O", 0.9308, 0.0737, 0.8661], ["O", 0.5897, 0.628, 0.2716], ["Al", 0.7226, 0.3451, 0.6006], ["O", 0.5454, 0.1601, 0.7003], ["O", 0.0841, 0.6879, 0.6478], ["O", 0.4247, 0.3827, 0.314], ["O", 0.3778, 0.4049, 0.4063], ["O", 0.3127, 0.5051, 0.2682], ["Al", 0.0443, 0.5219, 0.6266], ["O", 0.0496, 0.985, 0.2955], ["O", 0.1549, 0.4798, 0.6527], ["Si", 0.8747, 0.7489, 0.3876], ["Al", 0.1946, 0.9597, 0.7714], ["O", 0.4669, 0.2419, 0.3771], ["Si", 0.252, 0.6418, 0.5515], ["O", 0.801, 0.6673, 0.6729], ["O", 0.728, 0.4232, 0.5445], ["O", 0.0891, 0.814, 0.802], ["O", 0.1254, 0.3488, 0.4823], ["O", 0.0168, 0.7915, 0.3567], ["Si", 0.2505, 0.1959, 0.7978], ["O", 0.1496, 0.7361, 0.4301], ["Al", 0.0648, 0.4449, 0.5027], ["O", 0.0911, 0.5311, 0.5657], ["Si", 0.5536, 0.6254, 0.4901], ["O", 0.2166, 0.9861, 0.5268], ["O", 0.9445, 0.9352, 0.6969], ["O", 0.7758, 0.1564, 0.9058], ["Si", 0.0661, 0.8767, 0.5388], ["Si", 0.3106, 0.1497, 0.5181], ["O", 0.4475, 0.8357, 0.4602], ["H", 0.223, 0.2175, 0.2129], ["H", 0.366, 0.7128, 0.2557], ["H", 0.8987, 0.7398, 0.2452], ["H", 0.0052, 0.3925, 0.2326], ["H", 0.0954, 0.7936, 0.8789], ["H", 0.5867, 0.8485, 0.8923], ["H", 0.8075, 0.681, 0.8886], ["H", 0.6368, 0.5161, 0.8489]]}, "definitions": "The barrier for holes is the channel's valence edge less the insulator's, and that for electrons is the insulator's conduction edge less the channel's. By our own rule, the glass's valence edge passes over one filled level for every 20 anions, which in oxides usually puts it 0.2 to 0.7 eV under the highest, and with nitrogen can put it further. Its conduction edge passes over up to as many empty levels that are spread over fewer than ten atoms.", "run_times": ["r²SCAN and HSE06 on the channel in our DFT code, 2 runs (3 to 12 atoms): 24 to 45 s each on 16 vCPUs (AMD EPYC, Intel Xeon).", "melt, quench and vibrations of the glass with PET-MAD, 6 runs (112 atoms): 2,626 to 3,510 s each on 4 vCPUs (AMD EPYC).", "r²SCAN relaxation of the glass in our DFT code, 6 runs (112 atoms): 91 to 248 s each on 16 vCPUs (AMD EPYC, Intel Xeon).", "levels of the glass in our DFT code, once with HSE06 and twice with dielectric-dependent PBE0, 6 runs (112 atoms): 170 to 353 s each on 16 vCPUs (AMD EPYC, Intel Xeon).", "melt and quench of the film with PET-MAD, 16 runs (152 atoms): 1,633 to 2,027 s each on 4 vCPUs (AMD EPYC).", "relaxation of the sheet on the film with PET-MAD and D3, 16 runs (188 atoms): 187 to 802 s each on 4 vCPUs (AMD EPYC, Intel Xeon).", "r²SCAN+rVV10 relaxation of the stack in our DFT code, 16 runs (188 atoms): 64 to 262 s each on 16 vCPUs (AMD EPYC, Intel Xeon)."]}